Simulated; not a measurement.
{"formula": "IrPd2Ga2", "space_group": "Cmmm", "property": "orbital make-up of the electronic states", "method": {"name": "r²SCAN, with Löwdin's projections of the states", "program": "our DFT code", "known_error": "In our tests on 61 crystals, our DFT code and VASP agreed within 0.05 eV on a centre and 1 point on a share nine times in ten, but another choice of orbitals often changes a share by 10 to 60% of itself, and typically moves a centre by 0.1 eV, or by 0.3 for an early metal's d and 0.7 for a metal's p."}, "notes": ["Our DFT code projects the states on free atoms' orbitals, made orthogonal by Löwdin's method, and our own script averages over energy, so counts and shares are approximate.", "A shell's centre is the mean energy of the middle 80% of its filled states, over all its element's atoms, and its marks are the means around their 10% and 90% points. Its count includes its share of the bonds, so a formally empty shell has one too.", "Energies are from the Fermi level, and states are counted down to −12 eV, or −17 for Ga 4s and Ga 4p. A shell may have gaps between its marks, so its centre is a mean and needn't be a level. Weight in a distant band can pull a mark far out, and the centre too.", "Densities of states are of both spins, and are converged to about 5%, except beside narrow peaks and in dips. Those at the Fermi level are averaged over about 0.1 eV, so beside a steep edge they take in its tail.", "The rest of the states lies in shells that aren't named, such as most elements' outer s, or in no orbital, as between the atoms. Most metals' empty p shells aren't projected on, so their neighbours' counts and shares take in part of that weight.", "These states are calculated without spin–orbit coupling, which would split Ir 5d."], "structure": {"cell": {"a": 2.966, "b": 16.825, "c": 2.953}, "sites": [["Ir", "2a", 0, 0, 0], ["Pd", "4i", 0, 0.1803, 0], ["Ga", "4j", 0, 0.4058, 0.5]], "relaxed_in": "r²SCAN", "starting_structure": "a calculated one from the Alexandria database"}, "values": {"filled_shells": {"Ir 5d": {"electrons_per_atom": 8.1, "centre_eV": -3.35, "lower_mark_eV": -6.3, "upper_mark_eV": -1.5}, "Pd 4d": {"electrons_per_atom": 9.3, "centre_eV": -3.16, "lower_mark_eV": -5.0, "upper_mark_eV": -1.5}, "Ga 4s": {"electrons_per_atom": 1.0, "centre_eV": -8.17, "lower_mark_eV": -10.5, "upper_mark_eV": -3.7}, "Ga 4p": {"electrons_per_atom": 2.1, "centre_eV": -4.81, "lower_mark_eV": -8.9, "upper_mark_eV": -1.3}}, "states_at_the_fermi_level_per_eV_per_atom": 0.16, "mean_states_per_eV_per_atom_in_ranges_from_the_fermi_level": {"−1.5 to 0 eV": 0.44, "−0.3 to 0 eV": 0.18, "0 to 0.3 eV": 0.17, "0 to 1.5 eV": 0.35}, "shares_at_the_fermi_level_percent": {"Pd 4d": 33, "Ga 4p": 29, "Ir 5d": 15, "Ga 4s": 6, "the rest": 17}, "states_at_the_fermi_level_per_eV_per_atom_of_its_element": {"Ir 5d": 0.12, "Pd 4d": 0.13, "Ga 4s": 0.025, "Ga 4p": 0.11}}, "ground_state": {"method": "r²SCAN", "program": "our DFT code", "energy_above_hull_meV_per_atom": 83, "magnetic_order": "none"}, "notes_on_the_results": {"notes": ["Within 1.5 eV of the Fermi level the density of states, per eV and atom and averaged over about 0.1 eV, is highest (0.97) at the lower end of that range. Within 1.5 eV of the Fermi level it is lowest (0.16) at the Fermi level."]}, "run_times": {"this_property": ["Our DFT code, r²SCAN single point with density of states (5 atoms, 12×12×12 k-mesh, 22×22×22 k-mesh for the density of states): 22 s on 16 vCPUs (AMD EPYC)."]}}